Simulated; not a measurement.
{"formula": "ZrIrIn5", "space_group": "P4/mmm", "property": "plasma frequency and Fermi velocity", "method": {"name": "r²SCAN", "program": "The DFT code and BoltzTraP2 26.3.1", "known_error": "In our tests on 28 metals, its plasma frequencies missed the measured ones by 13% in the median and were mostly too high, most of all in the magnets Fe and FeSn, at 1.7 and 2.6 times the measured."}, "notes": ["BoltzTraP2 interpolated the bands from 320 irreducible k-points. The sums over the Fermi surface are at 300 K, without spin–orbit coupling. The plasma frequency is Drude's, unscreened. All electrons are taken to have one mean free path λ, which isn't calculated. Correlations that make electrons heavier are left out."], "values": {"plasma_frequency_eV": 5.0, "rms_fermi_velocity_1e5_m_per_s": 7.5, "resistivity_times_mean_free_path_1e-16_ohm_m2": 15.4, "lowest_plasma_frequency_eV": 3.64, "highest_plasma_frequency_eV": 5.56, "resistivity_times_mean_free_path_along_best_axis_1e-16_ohm_m2": 12.6, "resistivity_times_mean_free_path_along_worst_axis_1e-16_ohm_m2": 27.3}, "structure": {"cell": {"a": 4.573, "c": 7.307}, "sites": [["Zr", "1a", 0, 0, 0], ["Ir", "1b", 0, 0, 0.5], ["In", "1c", 0.5, 0.5, 0], ["In", "4i", 0, 0.5, 0.2947]], "relaxed_in": "r²SCAN", "starting_structure": "a calculated one from the Alexandria database"}, "ground_state": {"method": "r²SCAN", "program": "dft", "energy_above_hull_meV_per_atom": 34, "magnetic_order": "none"}, "notes_on_the_results": {"notes": ["The plasma frequency is 5.56 eV in the ab plane and 3.64 along c, with a root mean square of 5.00. On their own k-mesh, these sums have 0.37 states per eV and atom at the Fermi level.", "The resistivity times λ is 12.6 × 10⁻¹⁶ Ω m² in the ab plane and 27.3 along c, with a harmonic mean of 15.4."]}, "run_times": {"this_property": ["r²SCAN single point with band energies, 2 runs (7 atoms, 294 k-points): 13 s (bands at 60 k-points) and 15 s (bands at 144 k-points) on 4 vCPUs (AMD EPYC).", "r²SCAN single point with band energies, 3 runs (7 atoms, 294 k-points, bands at 320 k-points): 7 to 12 s each on 16 vCPUs (AMD EPYC), summing to 27 s.", "BoltzTraP2, band interpolation and Boltzmann transport, 3 runs (7 atoms, 5 bands): from 7 s (60 irreducible k-points) to 8 s (144 irreducible k-points) on 4 vCPUs (AMD EPYC), summing to 22 s.", "Together these used 11 vCPU-minutes."]}}